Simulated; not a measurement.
{"formula": "LaAuGa3", "space_group": "I4mm", "property": "Mössbauer parameters", "of": {"nucleus": "197Au"}, "method": {"name": "r²SCAN", "program": "dft", "known_error": "Those of linear gold(I) were 11 to 38% too small, and those of square-planar gold(III) up to 1.9 mm/s off, most of all where the measured one is near zero."}, "notes": ["Spin–orbit coupling is left out, which can move the gradients at and beside Au. In our tests it moved some heavy elements' by next to nothing, and Bi's in Bi₂Se₃ by over half.", "The line was fitted to shifts from −1.47 to +2.45 mm/s, so one outside that range may be further off."], "caution": "The crystal's structure or ground state is in some doubt; see the notes after the results.", "values": {"sites": {"Au": {"isomer_shift_mm_per_s": null, "quadrupole_splitting_mm_per_s": -0.38, "Vzz_1e21_V_per_m2": -3.56, "asymmetry": 0, "Vzz_axis": "along c (towards a neighbouring Ga)"}}}, "structure": {"cell": {"a": 4.38, "c": 10.706}, "sites": [["La", "2a", 0, 0, 0], ["Au", "2a", 0, 0, 0.3616], ["Ga", "2a", 0, 0, 0.5962], ["Ga", "4b", 0, 0.5, 0.2365]], "relaxed_in": "r²SCAN", "starting_structure": "a calculated one from the Alexandria database"}, "ground_state": {"method": "r²SCAN", "program": "dft", "energy_above_hull_meV_per_atom": 0, "magnetic_order": "none"}, "notes_on_the_results": {"notes": ["The parameters are for atoms at rest. Velocities are for the γ ray of 77.3 keV. The splitting has the sign of eQVzz, for the ground level's tabulated quadrupole moment Q of +547 mb (Stone, IAEA, INDC(NDS)-0833, 2021).", "At Au the isomer shift comes out as +4.00 mm/s.", "By Löwdin's projections in the DFT code, Au's d orbitals hold 9.50 electrons, and dxy + dx²−y² − (dxz + dyz)/2 − dz² is 0.00, with z along the axis of Vzz. These counts move charge from anions to cations, so they compare only between sites with like neighbours, and to about 0.03 electron. A positive imbalance makes Vzz more positive, but uneven p orbitals, which aren't counted, often outweigh it.", "The isomer shift is against a source in Pt, from the density at the nucleus by a straight line that is fitted to the measured shifts of 12 sites. It misses those by nearly a fifth of their range, so the shift isn't given as a value.", "The remaining notes are on the crystal's structure and ground state.", "Learned potentials relaxed some other structures of this formula and put them higher, and DFT didn't calculate them, so one may still be lower."]}, "run_times": {"this_property": ["r²SCAN single point with electric field gradients (5 atoms, 4,000 k-points): 96 s on 4 vCPUs (Intel Xeon).", "r²SCAN single point with electric field gradients on a coarser k-mesh as a check (5 atoms, 1,944 k-points): 26 s on 4 vCPUs (Intel Xeon).", "r²SCAN single point (5 atoms, 864 k-points): 16 s on 4 vCPUs (AMD EPYC).", "Together these used 9.2 vCPU-minutes."]}}